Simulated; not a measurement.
{"formula": "Bi2CuRuO6", "space_group": "P2_1/c", "property": "magnetic ordering temperature, exchange couplings and magnons", "method": {"name": "r²SCAN linear response, with a classical Monte Carlo", "program": "The DFT code and UppASD 6.0.2", "known_error": "On insulators it came within a fifth of the measured ordering temperature for 10 of 16 in our first test, but within a quarter for only 3 of 11 in a second, where it gave 0.5 to 5 times the measured one."}, "notes": ["The spins are turned slightly, with all the electrons free to relax, and the energy is mapped on E = −Σ J e·e over pairs of unit vectors, so a positive J favours parallel spins.", "The response is on a k-mesh of 384 points, with 212 empty bands and a smearing of 0.1 eV.", "The response leaves out the U with which the crystal was relaxed.", "The Curie–Weiss temperature is much rougher than an ordering temperature, and can have the wrong sign where couplings compete.", "The values leave out spin–orbit coupling.", "The remaining notes are on the crystal's structure and ground state.", "The ground state's two gaps alone don't show whether spin–orbit coupling has inverted the bands.", "With spin–orbit coupling a gap in r²SCAN+U is usually too narrow, unless the bands are inverted, so it needn't be nearer the real one than the gap without.", "The magnetic orders were compared without spin–orbit coupling, which is strong on Ru, and can change which is lowest.", "r²SCAN+U can choose the wrong magnetic order, or give one to a crystal that really has none."], "caution": "The crystal's structure or ground state is in some doubt; see the notes after the results.", "structure": {"cell": {"a": 5.493, "b": 6.131, "c": 9.166, "beta": 125.37}, "sites": [["Bi", "4e", 0.2412, 0.0633, 0.7486], ["Cu", "2a", 0, 0, 0], ["Ru", "2d", 0.5, 0, 0.5], ["O", "4e", 0.1488, 0.1505, 0.459], ["O", "4e", 0.2921, 0.7181, 0.4395], ["O", "4e", 0.3697, 0.0478, 0.2507]], "relaxed_in": "r²SCAN+U (U = 3 eV on Cu)", "starting_structure": "a calculated one from the Alexandria database"}, "values": {"neel_temperature_K": null}, "ground_state": {"method": "r²SCAN+U", "program": "dft", "energy_above_hull_meV_per_atom": 78, "magnetic_order": "antiferromagnetic"}, "notes_on_the_results": {"notes": ["Since this calculation closes the gap, none of the figures below is given as a value.", "In this calculation it is a metal, although the ground state has a gap, so what follows are a metal's couplings and may be far from the insulator's. Its spins are Ru 3.19 μB, with what they induce around them. The moment on Cu (0.14 μB) counts as induced, and not as a spin.", "The chief couplings in meV, each with the first atom's number of such neighbours and how their spins lie: Ru–Ru +3.08 (2 at 5.49 Å, parallel), −2.11 (4 at 5.51 Å, opposed), −4.42 (4 at 5.61 Å, opposed), −3.11 (2 at 6.13 Å, parallel), +6.25 (2 at 7.48 Å, parallel), +0.42 (2 at 8.23 Å, parallel), +0.09 (2 at 8.23 Å, parallel). They are chosen by strength, number and nearness, and the strongest left out is Ru–Ru +0.58 (4 at 11.21 Å, parallel).", "All of one atom's couplings add up to: Ru +40.5 meV. In such a sum each counts as positive where it favours this order. The model fades them out between 7 and 14 Å, and each sum is of the faded ones, though the chief couplings are given whole. In the model, parallel spins lie 25 meV per spin above this order, with the structure held.", "In the model this order is stable against every small turn, so no spiral, canting or other order lies lower.", "In a classical Monte Carlo (UppASD) it orders at 116 K, against 157 K in mean field. The Curie–Weiss temperature is −34 K.", "Magnons, by UppASD's linear spin-wave theory without anisotropy: their band is 39 meV wide, and long waves travel at 16 km/s in the fastest direction and 4.3 in the slowest. The higher magnons would be broadened by the electrons' spin flips.", "The remaining notes are on the crystal's structure and ground state.", "The crystal has moments on Ru, which has no U, and in our tests on such compounds so narrow a gap in r²SCAN+U was typically a seventh of HSE06's."]}, "run_times": {"this_property": ["r²SCAN single point (20 atoms, 60 k-points, spin-polarised, light settings): 12 s on 16 vCPUs (AMD EPYC).", "r²SCAN single point with exchange couplings (20 atoms, 384 k-points, spin-polarised): 69 min on 32 vCPUs (AMD EPYC).", "UppASD, classical Heisenberg Monte Carlo temperature scan with the model's ground state and spin waves (2 spins and 82 couplings per cell, supercells of some thousands of spins): 42 s on 16 vCPUs (AMD EPYC).", "Together these used 37 vCPU-hours."]}}